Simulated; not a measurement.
{"formula": "PuFe2AsN", "space_group": "Cmcm", "property": "band gap", "method": {"name": "HSE06, without phonons or spin–orbit coupling", "program": "dft", "known_error": "In our tests HSE06 left no gap in two magnets that are measured to have one of about 1 eV or more."}, "notes": ["The calculation keeps the crystal's symmetry, so it could miss a gap that needs orbitals or charges to order, or atoms to pair.", "The remaining notes are on the crystal's structure and ground state.", "A partly filled 5f shell has several states in r²SCAN, and a calculation can end in one that is up to 0.1 eV per atom above the lowest, with another gap and another ranking of the magnetic orders. In our tests, r²SCAN's volumes for metals with moments on plutonium ran from 6% too small to 10% too large.", "The ground state's moments on plutonium are the spins alone, without the orbital moments that spin–orbit coupling brings. The real moments on plutonium, and their order, may be quite different, and in many such metals they vanish.", "DFT can miss strong correlation in the 5f bands of plutonium, so the real states at the Fermi level may be quite different.", "r²SCAN can give a metal moments that are too large, or that the real one lacks, and can choose the wrong order."], "values": {"band_gap_eV": 0.0}, "structure": {"cell": {"a": 3.533, "b": 11.164, "c": 7.313}, "sites": [["Pu", "4c", 0, 0.4727, 0.25], ["Fe", "8f", 0, 0.1696, 0.0575], ["As", "4c", 0, 0.7469, 0.25], ["N", "4a", 0, 0, 0]], "relaxed_in": "r²SCAN", "starting_structure": "a calculated one from the Alexandria database"}, "ground_state": {"method": "r²SCAN", "program": "dft", "energy_above_hull_meV_per_atom": 5, "band_gap_eV": 0.0, "band_gap_with_spin_orbit_eV": 0.0, "magnetic_order": "ferrimagnetic"}, "notes_on_the_results": {"notes": ["Neither spin has a gap at the Fermi level in HSE06."]}, "run_times": {"this_property": ["HSE06 single point with band energies, 2 runs (10 atoms, 108 k-points, bands at 13 k-points, spin-polarised): 8.7 to 20 min each on 16 vCPUs (Intel Xeon).", "PBEsol+U single point, 3 runs (10 atoms, 24 k-points, spin-polarised): 16 to 36 s each on 4 vCPUs (Intel Xeon), summing to 80 s.", "PBEsol+U search for the lowest filling of the orbitals (10 atoms, 24 k-points, spin-polarised, light settings): 74 s on 4 vCPUs (Intel Xeon).", "Together these used 7.7 vCPU-hours."]}}